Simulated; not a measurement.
{"formula": "Li2AgIn", "space_group": "F-43m", "property": "plasma frequency and Fermi velocity", "method": {"name": "r²SCAN", "program": "The DFT code and BoltzTraP2 26.3.1", "known_error": "In our tests on 28 metals, its plasma frequencies missed the measured ones by 13% in the median and were mostly too high, most of all in the magnets Fe and FeSn, at 1.7 and 2.6 times the measured."}, "notes": ["BoltzTraP2 interpolated the bands from 104 irreducible k-points. The sums over the Fermi surface are at 300 K, without spin–orbit coupling. The plasma frequency is Drude's, unscreened. All electrons are taken to have one mean free path λ, which isn't calculated. Correlations that make electrons heavier are left out."], "structure": {"cell": {"a": 6.543}, "sites": [["Li", "4a", 0, 0, 0], ["Li", "4c", 0.25, 0.25, 0.25], ["Ag", "4b", 0.5, 0.5, 0.5], ["In", "4d", 0.75, 0.75, 0.75]], "relaxed_in": "r²SCAN", "starting_structure": "a measured one from the Crystallography Open Database"}, "values": {"plasma_frequency_eV": 7.56, "rms_fermi_velocity_1e5_m_per_s": 11.2, "resistivity_times_mean_free_path_1e-16_ohm_m2": 9.78}, "ground_state": {"method": "r²SCAN", "program": "dft", "energy_above_hull_meV_per_atom": 0, "magnetic_order": "none"}, "run_times": {"this_property": ["r²SCAN single point with band energies, 3 runs (4 atoms, 9×9×9 k-mesh): from 5 s (bands at 104 k-points) to 9 s (bands at 320 k-points) on 4 vCPUs, summing to 20 s.", "BoltzTraP2, band interpolation and Boltzmann transport, 2 runs (4 atoms, 3 bands): 7 s (104 irreducible k-points) and 8 s (45 irreducible k-points) on 4 vCPUs (Intel Xeon).", "Together these used 2.3 vCPU-minutes."]}}